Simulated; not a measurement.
{"formula": "NaNi(SO4)F·2H2O", "space_group": "P2_1/m", "property": "band gap", "method": {"name": "HSE06, without phonons or spin–orbit coupling", "program": "dft", "known_error": "In our tests on 44 magnetic insulators of 3d metals, HSE06 missed the measured gap, mostly an edge of absorption, by 0.7 eV on average, and was usually too wide."}, "notes": ["Excitations within a partly filled d shell can absorb light far below this gap.", "Coordinates of k are in the reciprocal axes of the conventional cell.", "The remaining notes are on the crystal's structure and ground state.", "r²SCAN+U can choose the wrong magnetic order, or give one to a crystal that really has none."], "values": {"band_gap_eV": 6.16, "gap_type": "indirect", "valence_top_at": "zone-boundary point k = (0.5, 0, 0)", "conduction_bottom_at": "zone-boundary point k = (0.5, 0.5, −0.5)", "least_direct_gap_eV": 6.21, "least_direct_gap_at": "Γ", "sizes_of_the_largest_moments_within_atomic_spheres_μB": {"Ni": 1.74}}, "structure": {"cell": {"a": 5.662, "b": 7.239, "c": 7.125, "beta": 114.01}, "sites": [["Na", "2e", 0.3818, 0.25, 0.8109], ["Ni", "2a", 0, 0, 0], ["H", "4f", 0.2922, 0.5915, 0.375], ["H", "4f", 0.42, 0.0722, 0.3058], ["S", "2e", 0.8546, 0.25, 0.304], ["O", "2e", 0.1214, 0.25, 0.4551], ["O", "2e", 0.6715, 0.25, 0.4089], ["O", "4f", 0.2062, 0.5827, 0.8296], ["O", "4f", 0.3288, 0.5454, 0.2609], ["F", "2e", 0.1352, 0.25, 0.9867]], "relaxed_in": "r²SCAN+U (U = 2.4 eV on Ni)", "starting_structure": "a calculated one from the Materials Project"}, "ground_state": {"method": "r²SCAN+U", "program": "dft", "energy_above_hull_meV_per_atom": 0, "band_gap_eV": 4.86, "magnetic_order": "antiferromagnetic"}, "run_times": {"this_property": ["HSE06 single point with band energies (28 atoms, 24 k-points, bands at 4 k-points, spin-polarised): 59 s on 16 vCPUs (AMD EPYC)."]}}